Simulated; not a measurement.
{"formula": "Mg8Au", "space_group": "I4/mmm", "property": "Bader charges", "method": {"name": "r²SCAN, with Bader's analysis of the density", "program": "our DFT code", "known_error": "In our tests on over 100 crystals, our DFT code's and VASP's mean charges of an element differed by 0.01 e in the median, and by about 0.3 e at most, in perchlorates, where our DFT code's match a calculation with all the electrons."}, "notes": ["Sites are numbered by element in the order of the structure's list, and are given only where an element's atoms differ by 0.05 e or more.", "A Bader charge is not an oxidation state: in a salt it's usually smaller, and in an alloy it also counts how the atoms share the space.", "Our own script averages the atoms' charges, and gives any maximum of the density on a bond between two like atoms of a non-metal or metalloid to those atoms.", "Electrons between the atoms, as in an electride, count as an atom's unless the density has a maximum there.", "The values leave out spin–orbit coupling."], "values": {"mean_charges_e": {"Mg": 0.53, "Au": -4.27}, "charges_of_unlike_sites_e": {"Mg1": 0.76, "Mg2": 0.31}, "mean_basin_volumes_Å3": {"Mg": 16.6, "Au": 55.4}}, "structure": {"cell": {"a": 9.669, "c": 4.02}, "sites": [["Mg", "8h", 0.343, 0.343, 0], ["Mg", "8i", 0.3295, 0, 0], ["Au", "2a", 0, 0, 0]], "relaxed_in": "r²SCAN", "starting_structure": "a calculated one from the Alexandria database"}, "ground_state": {"method": "r²SCAN", "program": "our DFT code", "energy_above_hull_meV_per_atom": 66, "magnetic_order": "none"}, "run_times": {"this_property": ["Our DFT code, r²SCAN single point with Bader charges (9 atoms, 648 k-points): 46 s on 4 vCPUs (AMD EPYC)."]}}